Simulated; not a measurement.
{"formula": "C3H5AgOS2", "space_group": "P2_1/c", "property": "refractive index and optical absorption", "method": {"name": "r²SCAN+rVV10 by independent particles, moved to HSE06's gap, without excitons, local fields, phonons or spin–orbit coupling", "program": "dft", "known_error": "In our tests on 54 crystals with direct gaps over 1.2 eV, it missed the refractive index measured below the gap by 3% on average, while Abbe numbers were about a quarter too high, and absorption near the edge was often only half the measured."}, "notes": ["Local fields would lower the index and the absorption most for light polarised perpendicular to its layers. In our tests on four layered semiconductors, that index less the one within the layers was 0.2 to 0.6 too high, so a large birefringence may be half the real one, and a small one many times too small or of the wrong sign.", "The onsets share the error of HSE06's gap. In our tests on 80 compounds of Cu or Ag, HSE06 missed the measured gap by 0.35 eV on average, and was usually too narrow.", "Coordinates of k are in the reciprocal axes of the conventional cell.", "The remaining notes are on the crystal's structure and ground state.", "r²SCAN+rVV10 puts Cu's and Ag's filled d levels too high, so such a compound's gap is typically 0.6 to 1.1 eV too narrow, and can close."], "values": {"refractive_index_at_long_wavelengths": 2.06, "electronic_permittivity": 4.24, "refractive_index_at_589_nm": 2.19, "refractive_index_at_589_nm_by_polarisation": {"at 34° from c": 1.93, "at 48° from a": 2.13, "along b": 2.48}, "birefringence_at_long_wavelengths": 0.389, "birefringence_at_589_nm": 0.544, "abbe_number": 8.1, "onset_of_direct_absorption_at_1_per_μm_eV": 2.9, "onset_above_band_gap_eV": 0.11, "onset_of_direct_absorption_at_10_per_μm_eV": 3.14, "direct_absorption_at_589_nm_per_μm": 0, "efficiency_of_an_ideal_solar_cell_0.5_μm_thick_by_direct_absorption_percent": 6.1}, "structure": {"cell": {"a": 12.277, "b": 6.184, "c": 7.672, "beta": 104.67}, "sites": [["Ag", "4e", 0.0821, 0.1237, 0.4255], ["H", "4e", 0.3173, 0.5167, 0.6404], ["H", "4e", 0.393, 0.0119, 0.9732], ["H", "4e", 0.4043, 0.6109, 0.2109], ["H", "4e", 0.4924, 0.6633, 0.0654], ["H", "4e", 0.507, 0.6817, 0.763], ["C", "4e", 0.1963, 0.6508, 0.3005], ["C", "4e", 0.3594, 0.6051, 0.5525], ["C", "4e", 0.4463, 0.7621, 0.6541], ["O", "4e", 0.2753, 0.7376, 0.433], ["S", "4e", 0.0971, 0.6665, 0.6943], ["S", "4e", 0.2014, 0.1131, 0.7432]], "relaxed_in": "r²SCAN+rVV10", "starting_structure": "a measured one from the Crystallography Open Database"}, "ground_state": {"method": "r²SCAN+rVV10", "program": "dft", "energy_above_hull_meV_per_atom": 168, "magnetic_order": "none"}, "notes_on_the_results": {"notes": ["Every transition is moved up by 0.79 eV, which makes the least direct gap 2.80 eV, as in HSE06. That is also its band gap, to within 0.02 eV.", "The transition across r²SCAN+rVV10's least direct gap, at a point near k = (0.41, 0.04, −0.38), is weak: its Kane energy 2|p|²/m is 0.02 eV, as a mean over polarisations. The first transition at that point whose mean Kane energy is 1 eV or more lies 2.51 eV higher.", "Some polarisation reaches 1 per μm at 2.81 eV, and at 3.17 eV all of them do, a spread of 0.36 eV. The first polarisation lies at 21° from c and the last at 26° from a, 81° apart.", "Up to 10 eV, the mean ε₂, smoothed, has peaks of 3.6 at 3.7 eV, 2.9 at 4.4 eV, 3.2 at 6.0 eV and 3.2 at 7.5 eV.", "Sunlight (AM1.5G) offers 3.2 mA/cm² above the band gap of 2.79 eV, of which a film 500 nm thick on a mirror, with no reflection at its front, absorbs 2.6. With only the radiative loss of a perfect absorber with that gap, a film's efficiency would be 6.1%.", "The remaining notes are on the crystal's structure and ground state.", "Its volume ends 5% smaller than in the measured structure from which it began. The calculation leaves out thermal and zero-point expansion."]}, "run_times": {"this_property": ["HSE06 single point with band energies (48 atoms, 18 k-points, bands at 9 k-points): 49 s on 32 vCPUs (AMD EPYC).", "r²SCAN+rVV10 single point with independent-particle optics, 2 runs (48 atoms, 36 k-points): 24 s (1 k-point for the optics, 65 empty bands) and 18 min (128 empty bands) on 16 vCPUs (AMD EPYC).", "Together these used 5.4 vCPU-hours."]}}